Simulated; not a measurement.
{"step": "cyclo[C(CH3)(SiH2)CHCHCHCH]* → (MeCp)* + SiH2*", "abbreviations": {"MeCp": "methylcyclopentadienyl, C6H7"}, "face": "ZrSi₂(021)", "about": "Part of a network of reactions for the thermal atomic layer deposition of ZrSi2 on itself. The slab was cut from the crystal at rev-vdW-DF2's lattice (a = 3.698, b = 14.789, c = 3.674 Å), and is 8.9 Å thick, with its lowest 56% of atoms held and Si outermost. In rev-vdW-DF2 it had the lowest surface energy, by only 2.8%, of 36 endings of 9 low-index faces that aren't polar, each in its smallest cell, at chemical potentials midway between those of the film's equilibria with its two neighbouring solids. In rev-vdW-DF2's tests of this slab with Cl, CO and an adatom, a finer k-mesh than the energies' moved an energy of adsorption by up to 0.02 eV (1.3%), a wider cell (where the site was the same) by 0.03 eV (2.3%), and more held layers by 0.10 eV (7.1%), where the percentages are of those energies' mean size. By rev-vdW-DF2's static energies this ending would take up more Si even at the film's Si-poor limit, so a lone fragment here binds to a face that would probably be partly covered.", "method": "Plane-wave PAW DFT in our DFT code. rev-vdW-DF2 made the structures and vibrations, from starts that learned potentials proposed, and r²SCAN+rVV10, optB88-vdW and RPBE are single points on those structures. optB88-vdW is close kin to rev-vdW-DF2, so their agreement shows little, and RPBE has no dispersion, so it binds large fragments too weakly. A star marks what is adsorbed. Each fragment is alone in its cell on a clean face, where a film that grows is crowded and rough. Energies are electronic, with no zero-point energy unless they say so. The slab is Zr18Si36, with its lowest 30 atoms held, in a cell of 0.92 nm² by 27.5 Å, with a dipole correction. Its k-mesh is 2×2 shifted for structures and 3×3 for energies, which are extrapolated from a Gaussian smearing of 0.2 eV. Each energy had a search for lower electronic states. rev-vdW-DF2's also tested for a magnet, and the other methods have spin only where it found one. Wavenumbers are with the slab held still, so by the reduced mass the stretch of a bond to one of its atoms is too low, by up to about half where that atom is much the lighter. Reactants and products are each at their lowest found, and apart, from runs that aren't among those timed here. Atoms count as bonded within 1.22 times the sum of their covalent radii plus 0.1 Å, and hollows of different stacking aren't told apart.", "search": "The learned potential PET-MAD began 18 scans and 40 guesses with the bonds half made, and refined the lowest, which it also tried at 24 other places. Another learned potential climbed from 32 copies of the lowest tops. DFT tried 3 of the lowest paths, and a lower one may exist. Moves between sites and conformers are taken to be faster than the step. One calculator jumped between all these structures, which is the likely cause of any warning on its trajectory's energy.", "known_errors": ["Against 15 barriers of small molecules on Ru, Rh, Ir and NiAl, derived from measurements (three are those of functionals that match molecular beams, one of them RPBE), the mean absolute error was 0.41 eV (46% of the mean size) in rev-vdW-DF2, 0.50 (55%) in r²SCAN+rVV10, 0.35 (39%) in optB88-vdW and 0.16 (18%) in RPBE. On average rev-vdW-DF2 put the 7 from the gas 0.56 eV (77%) too low, the 5 splittings on the surface 0.29 eV (31%) too low and the 3 recombinations 0.28 eV (22%) too high. In rev-vdW-DF2, 29 differences between them of over 0.2 eV (0.87 on average) were 58% off, and 86% had the right sign. So rev-vdW-DF2 missed our pass mark (0.2 eV and 25%, with differences under 50% off and 85% right in sign). RPBE met it. Trends between faces are barely tested. No measured case had a halogen, a precursor or a large ligand, or was on Mo or a silicide.", "A random 162 steps were searched again on PET-MAD alone, about three times as hard and from another seed. In rev-vdW-DF2 its top was over 0.1 eV lower (about 14% of a typical barrier) in 24, and that much higher in 11. Only 10 of the lower ones were converged saddles that lead to the products, and those were at most 0.5 eV lower.", "As a test of the program alone, VASP made r²SCAN+rVV10 single points on the same structures for 1099 steps of smaller fragments without spin. Its barriers differed from our DFT code's by a mean 0.004 eV (0.6% of their mean size), and by at most 0.03."], "outcome": "The top is a saddle that was converged on DFT's forces, with a negative curvature along its mode. DFT relaxations from its two sides gave the structures before and after it. Those could stop at 0.05 eV/Å, so either may be a shelf and no true minimum.", "top_above_the_reactants_eV": {"rev-vdW-DF2": 0.74, "r²SCAN+rVV10": 0.79, "optB88-vdW": 0.76, "RPBE": 0.65, "range": "0.14 eV, 19% of their mean size (0.05 eV without RPBE)"}, "reaction_energy_eV": {"rev-vdW-DF2": -0.42, "r²SCAN+rVV10": -0.46, "optB88-vdW": -0.42, "RPBE": -0.52, "range": "0.10 eV, 22% of their mean size (0.04 eV without RPBE)", "signs": "agree"}, "rates": {"about": "By transition-state theory, at kT/h over the highest in free energy of the top and the two sides, with no tunnelling, diffusion or count of equivalent paths. Where two fragments meet, a constant is per site, and is to be multiplied by both coverages. The adsorbate's atoms vibrate harmonically on a rigid slab, with imaginary modes and those under 50 cm⁻¹ raised to that, which understates the entropy of what is loosely bound.", "°C": [200, 300, 400], "forward": {"rev-vdW-DF2_zero_point_change_to_the_top_eV": -0.04, "rev-vdW-DF2_prefactor_over_the_top_at_300_°C_per_s": "3.8e+13", "log10_rate_constant_per_s": {"rev-vdW-DF2": [6.1, 7.4, 8.4], "r²SCAN+rVV10": [5.5, 6.9, 8.0], "optB88-vdW": [5.8, 7.2, 8.2], "RPBE": [7.0, 8.2, 9.0], "range": [1.5, 1.3, 1.0], "range_without_RPBE": [0.6, 0.5, 0.4]}}, "backward": {"rev-vdW-DF2_zero_point_change_to_the_top_eV": -0.03, "rev-vdW-DF2_prefactor_over_the_top_at_300_°C_per_s": "4.6e+12", "log10_rate_constant_per_s": {"rev-vdW-DF2": [0.6, 2.7, 4.2], "r²SCAN+rVV10": [-0.4, 1.9, 3.5], "optB88-vdW": [0.4, 2.5, 4.0], "RPBE": [0.4, 2.6, 4.1], "range": [1.0, 0.8, 0.7], "range_without_RPBE": [1.0, 0.8, 0.7]}}}, "in_rev-vdW-DF2": {"apart": {"cyclo[C(CH3)(SiH2)CHCHCHCH]*": "Si to 1 Si and 1 Zr; H to 1 Zr (×2); C to 1 Si and 1 Zr; C to 1 Si", "(MeCp)*": "C to 1 Zr; C to 1 Si", "SiH2*": "Si to 2 Si and 2 Zr; H to 1 Zr"}, "along_the_path": {"before": {"eV_against_the_top_on_the_structures_mesh": -0.42, "parting_C5–Si6_Å": 1.95, "bonded": "Si to 1 Si and 1 Zr; H to 1 Zr (×2); C to 1 Si and 1 Zr; C to 1 Si"}, "top": {"eV_against_the_top_on_the_structures_mesh": 0.0, "parting_C5–Si6_Å": 2.5, "bonded": "Si to 2 Si and 1 Zr; H to 1 Zr; C to 1 Si"}, "after": {"eV_against_the_top_on_the_structures_mesh": -0.83, "parting_C5–Si6_Å": 3.78, "bonded": "Si to 2 Si and 2 Zr; H to 1 Zr; C to 1 Si"}}, "at_the_top": {"bonds_to_the_slab_Å": {"Si6–Si(s)": [2.28, 2.88], "Si6–Zr(s)": [2.73], "H7–Zr(s)": [2.07], "C9–Si(s)": [2.06]}, "own_bonds_Å": {"C1–C5": 1.5, "Si6–H7": 1.6, "Si6–H8": 1.49, "C5–C9": 1.5, "C9–C11": 1.48, "C11–C13": 1.38, "C5–C15": 1.41, "C13–C15": 1.42}, "bader_charge_e": -0.78, "bader_charges_e": {"C1": 0.03, "C5": -0.14, "Si6": 1.06, "C9": -0.49, "C11": -0.1, "C13": -0.03, "C15": -0.06}, "work_function_eV": {"clean": 4.95, "with_it": 3.8}, "d_band_centre_of_the_bonded_atoms_when_clean_eV": 1.29, "largest_move_of_a_slab_atom_Å": 0.18, "wavenumbers_cm-1": "203i 53 77 87 121 159 190 218 253 265 319 344 509 554 579 594 628 668 720 807 828 843 888 937 961 989 996 1047 1082 1135 1176 1211 1237 1356 1361 1384 1391 1411 1427 1476 2149 2810 2909 2963 3000 3067 3102 3129", "structure_Å": "C1 0.00 0.00 2.56; H2 -0.38 0.82 3.20; H3 -0.67 -0.07 1.69; H4 -0.08 -0.94 3.13; C5 1.42 0.29 2.16; Si6 1.98 -1.92 1.11; H7 3.42 -1.30 0.77; H8 2.04 -2.68 2.38; C9 1.79 1.48 1.32; H10 1.02 2.28 1.31; C11 3.14 1.86 1.79; H12 3.66 2.76 1.45; C13 3.59 0.93 2.70; H14 4.58 0.91 3.15; C15 2.54 0.02 2.97; H16 2.57 -0.76 3.74; Zr(s) 3.24 -1.50 -1.28; Si(s) 0.37 -1.95 -0.50; Si(s) 3.58 -4.05 0.04; Si(s) 2.54 1.09 -0.56"}}, "run_times": ["a search for a fragment's poses with the learned potential PET-MAD (70 atoms): 634 s on 16 vCPUs (Intel Xeon).", "a search for a step's saddles with the learned potential PET-MAD (70 atoms): 1,179 s on 16 vCPUs (AMD EPYC).", "rev-vdW-DF2 search for a saddle and its ends in our DFT code, with the learned potential PET-MAD choosing the steps, 2 runs (70 atoms): 224 to 364 s each on 16 vCPUs (AMD EPYC, Intel Xeon).", "rev-vdW-DF2 relaxation of a slab in our DFT code (54 atoms): 18 s on 16 vCPUs (AMD EPYC).", "rev-vdW-DF2 single point on a slab in our DFT code, with a search for lower electronic states, 3 runs (54 to 70 atoms): 10 to 330 s each on 16 vCPUs (AMD EPYC, Intel Xeon).", "r²SCAN+rVV10 single point on a slab in our DFT code, with a search for lower electronic states, 2 runs (54 to 70 atoms): 61 to 227 s each on 16 vCPUs (AMD EPYC, Intel Xeon).", "optB88-vdW single point on a slab in our DFT code, with a search for lower electronic states, 2 runs (54 to 70 atoms): 38 to 75 s each on 16 vCPUs (AMD EPYC, Intel Xeon).", "RPBE single point on a slab in our DFT code, with a search for lower electronic states, 2 runs (54 to 70 atoms): 33 to 42 s each on 16 vCPUs (AMD EPYC, Intel Xeon).", "searches for saddles and their ends with a learned potential, and not DFT (70 atoms): 29 s on one shared H100.", "rev-vdW-DF2 force constants of an adsorbate by finite differences in our DFT code, 3 runs (70 atoms): 313 to 491 s each on 16 vCPUs (AMD EPYC, Intel Xeon)."]}